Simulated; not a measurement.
{"formula": "C17H12ClNO5", "space_group": "P-1", "property": "refractive index and optical absorption", "method": {"name": "r²SCAN+rVV10 by independent particles, moved to HSE06's gap, without excitons, local fields, phonons or spin–orbit coupling", "program": "dft", "known_error": "In our tests on three crystals of molecules or rare-gas atoms the refractive index was 6 to 9% too high, partly because their relaxed cells are denser than the measured ones."}, "notes": ["Local fields, which are strong in a molecule or a molecular ion, would lower the index most along its bonds, and can halve the birefringence, though they hardly changed a carbonate's.", "The onsets rest on HSE06's gap, which is too narrow in such crystals, and leave out excitons, which lower a real edge and so take back much of that error, or reverse it. In our two tests, that gap lay 0.3 and 0.4 eV above the measured edge of absorption.", "Coordinates of k are in the reciprocal axes of the conventional cell.", "The remaining notes are on the crystal's structure and ground state.", "In a crystal of molecules, the gap in r²SCAN+rVV10 was typically 35 to 45% narrower than by G₀W₀ in our tests."], "values": {"refractive_index_at_long_wavelengths": 1.79, "electronic_permittivity": 3.21, "refractive_index_at_589_nm": 1.85, "refractive_index_at_589_nm_by_polarisation": {"at 22° from b": 1.66, "at 38° from a": 1.83, "at 40° from c": 2.04}, "birefringence_at_long_wavelengths": 0.316, "birefringence_at_589_nm": 0.381, "abbe_number": 16, "onset_of_direct_absorption_at_1_per_μm_eV": 3.8, "onset_above_band_gap_eV": 0.12, "onset_of_direct_absorption_at_10_per_μm_eV": 3.83, "direct_absorption_at_589_nm_per_μm": 0, "efficiency_of_an_ideal_solar_cell_0.5_μm_thick_by_direct_absorption_percent": 0.3}, "structure": {"cell": {"a": 6.871, "b": 9.658, "c": 11.924, "alpha": 111.46, "beta": 95.31, "gamma": 96.6}, "sites": [["C", "2i", 0.0037, 0.292, 0.1452], ["C", "2i", 0.0346, 0.6693, 0.4385], ["C", "2i", 0.0414, 0.3044, 0.3607], ["C", "2i", 0.0919, 0.6873, 0.5566], ["C", "2i", 0.1226, 0.1676, 0.0906], ["C", "2i", 0.1688, 0.3367, 0.5954], ["C", "2i", 0.2216, 0.7736, 0.1735], ["C", "2i", 0.2372, 0.3578, 0.7225], ["C", "2i", 0.2426, 0.314, 0.3936], ["C", "2i", 0.2663, 0.7119, 0.7314], ["C", "2i", 0.2632, 0.6293, 0.1127], ["C", "2i", 0.3031, 0.3282, 0.5124], ["C", "2i", 0.3208, 0.085, 0.9336], ["C", "2i", 0.3565, 0.8786, 0.2691], ["C", "2i", 0.4383, 0.5892, 0.1491], ["C", "2i", 0.4262, 0.3084, 0.7526], ["C", "2i", 0.469, 0.1633, 0.6948], ["H", "2i", 0.0935, 0.4013, 0.1649], ["H", "2i", 0.1233, 0.7193, 0.9215], ["H", "2i", 0.1376, 0.6624, 0.3737], ["H", "2i", 0.0854, 0.8062, 0.1456], ["H", "2i", 0.1612, 0.5481, 0.036], ["H", "2i", 0.2491, 0.0392, 0.8393], ["H", "2i", 0.3474, 0.3082, 0.3301], ["H", "2i", 0.3291, 0.993, 0.3132], ["H", "2i", 0.3262, -0.0038, 0.9688], ["H", "2i", 0.4589, 0.3342, 0.5417], ["H", "2i", 0.4688, 0.1448, 0.9419], ["H", "2i", 0.4732, 0.4773, 0.103], ["O", "2i", 0.1371, 0.0634, 0.1221], ["O", "2i", 0.1438, 0.4188, 0.8045], ["O", "2i", 0.2065, 0.1936, 0.0026], ["O", "2i", 0.2797, 0.6982, 0.6131], ["O", "2i", 0.4076, 0.7217, 0.8034], ["N", "2i", 0.0704, 0.7117, 0.7469], ["Cl", "2i", 0.2927, 0.0247, 0.5845]], "relaxed_in": "r²SCAN+rVV10", "starting_structure": "a measured one from the Crystallography Open Database"}, "ground_state": {"method": "r²SCAN+rVV10", "program": "dft", "energy_above_hull_meV_per_atom": 265, "magnetic_order": "none"}, "notes_on_the_results": {"notes": ["Every transition is moved up by 0.78 eV, which makes the least direct gap 3.74 eV, as in HSE06. The band gap in HSE06 is 3.68 eV, and without phonons nothing is absorbed between the two.", "The transition across r²SCAN+rVV10's least direct gap, at the zone-boundary point k = (0, 0, 0.5), is forbidden or nearly so: its Kane energy 2|p|²/m is under 0.01 eV. The first transition at that point whose mean Kane energy is 1 eV or more lies 0.94 eV higher. But absorption is strong just above that gap, so the transition across the least direct gap doesn't describe the edge.", "Some polarisation reaches 1 per μm at 3.80 eV, and at 4.22 eV all of them do, a spread of 0.43 eV. The first polarisation lies at 12° from c and the last at 46° from a, 73° apart.", "Up to 11 eV, the mean ε₂, smoothed by 0.1 eV, has 6 peaks, of which the lowest in energy and the most prominent are 3.2 at 4.0 eV, 3.4 at 5.9 eV, 1.4 at 7.4 eV and 1.6 at 7.9 eV.", "The remaining notes are on the crystal's structure and ground state.", "Its volume ends 8% smaller than in the measured structure from which it began. The calculation leaves out thermal and zero-point expansion."]}, "run_times": {"this_property": ["HSE06 single point with band energies (72 atoms, 12 k-points, bands at 7 k-points): 59 s on 32 vCPUs (Intel Xeon).", "r²SCAN+rVV10 single point with independent-particle optics (72 atoms, 30 k-points, 297 bands, k·p interpolation between the k-points): 59 s on 16 vCPUs (AMD EPYC).", "r²SCAN+rVV10 single point with independent-particle optics (72 atoms, 30 k-points, 1 k-point for the optics, 101 empty bands): 43 s on 16 vCPUs (AMD EPYC).", "Together these used 59 vCPU-minutes."]}}